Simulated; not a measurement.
{"formula": "H9Si3N", "space_group": "P-1", "property": "electric field gradients and quadrupole couplings", "method": {"name": "r²SCAN+rVV10", "program": "dft", "known_error": "In our tests on 74 crystals, 83 quadrupole couplings of various elements lay typically 10% from the measured ones, and within 25% four times in five, though small ones can be far off."}, "notes": ["The gradients are for atoms at rest. Vzz is the tensor's principal value of largest size. A coupling is the size of eQVzz/h, for the isotope's tabulated quadrupole moment Q (Stone, IAEA, INDC(NDS)-0833, 2021). A site's number counts its element's sites in the structure's order.", "Our tests had no ²H, and no ¹⁴N in a molecule. Where water or a CH₃, NH₃ or NH₄ group turns, a measured coupling is an average, and can be far smaller.", "The remaining notes are on the crystal's structure and ground state.", "In a crystal of molecules, the gap in r²SCAN+rVV10 was typically 35 to 45% narrower than by G₀W₀ in our tests."], "values": {"sites": {"N": {"Vzz_1e21_V_per_m2": -4.81, "asymmetry": 0.01, "Vzz_axis": "along c", "isotope": "14N", "quadrupole_coupling_size_MHz": 2.38, "highest_NQR_line_MHz": 1.79}, "H1": {"Vzz_1e21_V_per_m2": 1.36, "asymmetry": 0.05, "isotope": "2H", "quadrupole_coupling_size_MHz": 0.094, "highest_NQR_line_MHz": 0.072}, "H2": {"Vzz_1e21_V_per_m2": 1.36, "asymmetry": 0.04, "isotope": "2H", "quadrupole_coupling_size_MHz": 0.094, "highest_NQR_line_MHz": 0.071}, "H3": {"Vzz_1e21_V_per_m2": 1.35, "asymmetry": 0.03, "isotope": "2H", "quadrupole_coupling_size_MHz": 0.093, "highest_NQR_line_MHz": 0.071}, "H4": {"Vzz_1e21_V_per_m2": 1.37, "asymmetry": 0.04, "isotope": "2H", "quadrupole_coupling_size_MHz": 0.094, "highest_NQR_line_MHz": 0.072}, "H5": {"Vzz_1e21_V_per_m2": 1.36, "asymmetry": 0.04, "isotope": "2H", "quadrupole_coupling_size_MHz": 0.094, "highest_NQR_line_MHz": 0.071}, "H6": {"Vzz_1e21_V_per_m2": 1.36, "asymmetry": 0.05, "isotope": "2H", "quadrupole_coupling_size_MHz": 0.094, "highest_NQR_line_MHz": 0.072}, "H7": {"Vzz_1e21_V_per_m2": 1.36, "asymmetry": 0.04, "isotope": "2H", "quadrupole_coupling_size_MHz": 0.094, "highest_NQR_line_MHz": 0.071}, "H8": {"Vzz_1e21_V_per_m2": 1.36, "asymmetry": 0.03, "isotope": "2H", "quadrupole_coupling_size_MHz": 0.094, "highest_NQR_line_MHz": 0.071}, "H9": {"Vzz_1e21_V_per_m2": 1.36, "asymmetry": 0.05, "isotope": "2H", "quadrupole_coupling_size_MHz": 0.094, "highest_NQR_line_MHz": 0.071}, "Si1": {"Vzz_1e21_V_per_m2": 2.48, "asymmetry": 0.23}, "Si2": {"Vzz_1e21_V_per_m2": 2.55, "asymmetry": 0.11}, "Si3": {"Vzz_1e21_V_per_m2": 2.57, "asymmetry": 0.22}}}, "structure": {"cell": {"a": 6.681, "b": 6.782, "c": 7.748, "alpha": 93.28, "beta": 99.69, "gamma": 119.57}, "sites": [["N", "2i", -0.0008, 0.0148, 0.2515], ["H", "2i", 0.1306, 0.6804, 0.7465], ["H", "2i", 0.2241, 0.4211, 0.148], ["H", "2i", 0.1916, 0.7932, 0.4151], ["H", "2i", 0.1823, 0.7955, 0.1047], ["H", "2i", 0.2367, 0.4231, 0.46], ["H", "2i", 0.3102, 0.4221, 0.8103], ["H", "2i", 0.4153, 0.1765, 0.6573], ["H", "2i", 0.4257, 0.1822, 0.9689], ["H", "2i", 0.4464, 0.148, 0.3151], ["Si", "2i", 0.086, 0.3037, 0.28], ["Si", "2i", 0.2107, 0.9346, 0.2719], ["Si", "2i", 0.2976, 0.1969, 0.7985]], "relaxed_in": "r²SCAN+rVV10", "starting_structure": "a measured one from the Crystallography Open Database"}, "ground_state": {"method": "r²SCAN+rVV10", "program": "dft", "energy_above_hull_meV_per_atom": 28, "magnetic_order": "none"}, "notes_on_the_results": {"notes": ["By Löwdin's projections, N's p orbital along the axis of Vzz holds 1.72 electrons, and the two across it 1.45 each on average. These counts move charge from anions to cations, so they compare only between sites with like neighbours, and to about 0.03 electron. In our tests such counts followed large changes of a gradient, but not always those of about 10%.", "The remaining notes are on the crystal's structure and ground state.", "Its volume ends 9% smaller than in the measured structure from which it began. The calculation leaves out thermal and zero-point expansion."]}, "run_times": {"this_property": ["r²SCAN+rVV10 single point with electric field gradients (26 atoms, 144 k-points): 9 s on 16 vCPUs (AMD EPYC).", "r²SCAN+rVV10 single point (26 atoms, 144 k-points): 13 s on 16 vCPUs (AMD EPYC).", "Together these used 5.9 vCPU-minutes."]}}